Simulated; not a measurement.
{"formula": "Mn2AlC", "space_group": "R3m", "property": "electric field gradients and quadrupole couplings", "method": {"name": "r²SCAN", "program": "dft", "known_error": "In our tests on 74 crystals, none a known magnet or with a U, 83 quadrupole couplings lay typically 10% from the measured ones, but small ones can be far off, and in four salts with nearly degenerate d orbitals Fe's Mössbauer splittings were mostly 1.6 to 3 times too large."}, "notes": ["The gradients are for atoms at rest. Vzz is the tensor's principal value of largest size. A coupling is the size of eQVzz/h, for the isotope's tabulated quadrupole moment Q (Stone, IAEA, INDC(NDS)-0833, 2021). A site's number counts its element's sites in the structure's order.", "The gradients are those of the magnetic state, whose order, uneven filling of the orbitals or slight distortion can give a site a gradient or an asymmetry that the structure's symmetry forbids. Where it makes a site's atoms differ, the largest is given. An NQR line leaves out the hyperfine field of that order, which would split it.", "The remaining notes are on the crystal's structure and ground state.", "r²SCAN can give a metal moments that are too large, or that the real one lacks, and can choose the wrong order."], "caution": "Some of these results are doubtful; see the notes after them.", "structure": {"cell": {"a": 2.849, "c": 19.227}, "sites": [["Mn", "3a", 0, 0, 0], ["Mn", "3a", 0, 0, 0.2199], ["Al", "3a", 0, 0, 0.4435], ["C", "3a", 0, 0, 0.6103]], "relaxed_in": "r²SCAN", "starting_structure": "a calculated one from the Alexandria database"}, "values": {"sites": {"Mn1": {"Vzz_1e21_V_per_m2": -0.58, "asymmetry": 0.0, "isotope": "55Mn", "quadrupole_coupling_size_MHz": 4.65, "highest_NQR_line_MHz": 1.39}, "Mn2": {"Vzz_1e21_V_per_m2": -1.18, "asymmetry": 0.0, "isotope": "55Mn", "quadrupole_coupling_size_MHz": 9.38, "highest_NQR_line_MHz": 2.81}, "Al": {"Vzz_1e21_V_per_m2": -2.34, "asymmetry": 0.0, "Vzz_axis": "along c", "isotope": "27Al", "quadrupole_coupling_size_MHz": 8.3, "highest_NQR_line_MHz": 2.49}, "C": {"Vzz_1e21_V_per_m2": 0.59, "asymmetry": 0.0}}}, "ground_state": {"method": "r²SCAN", "program": "dft", "energy_above_hull_meV_per_atom": 24, "magnetic_order": "antiferromagnetic"}, "notes_on_the_results": {"notes": ["By Löwdin's projections, Al's p orbital along the axis of Vzz holds 0.97 electrons, and the two across it 0.73 each on average. These counts move charge from anions to cations, so they compare only between sites with like neighbours, and to about 0.03 electron. In our tests such counts followed large changes of a gradient, but not always those of about 10%.", "At Mn1, Mn2 and C, a coarser mesh of k-points may change the gradient by up to a quarter, or by 0.04 × 10²¹ V/m² where it is small.", "The remaining notes are on the crystal's structure and ground state.", "The crystal lies 24 meV per atom above another structure of this formula, one built by analogy with a form of Cr₂AlC, in space group P6_3/mmc."]}, "run_times": {"this_property": ["r²SCAN single point with electric field gradients, 2 runs (8 atoms, spin-polarised): 37 s (5,400 k-points) and 39 s (1,936 k-points) on 16 vCPUs (AMD EPYC).", "r²SCAN single point (8 atoms, 2,888 k-points, spin-polarised): 62 s on 16 vCPUs (AMD EPYC).", "Together these used 37 vCPU-minutes."]}}